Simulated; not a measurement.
{"formula": "GaAlSb2", "space_group": "P-4m2", "property": "a dopant's or impurity's charge states, levels and formation energy", "of": {"defect": "Hf on Al's site"}, "series": ["Guests on Al's site in GaAlSb2 (P-4m2)", "Hf on Al's site in different crystals"], "results": {"r²SCAN+rVV10": {"method": {"name": "r²SCAN+rVV10 supercell at one k-point, searched from several starting structures in PBEsol, corrected for its size, and set against HSE06's band edges, with the energies of the states that are stable or nearly so from a larger supercell of 96 atoms at four k-points", "program": "VASP 6.6.1 for the supercells and the alignment of the band edges, and our DFT code for the host's permittivities, gap in HSE06 and competing phases, with our own scripts for the search, the relaxations and the size correction", "known_error": "As it's run here, against 33 measured levels of 4d and 5d metals on a site (21 in Si or Ge), this method was 0.18 eV off on average, or 14% of the gap (35% at worst), and mostly too high, where guessing mid-gap is 26% off. Any that it didn't find in the gap (5) count as at its edge. That passed our mark. As it's run here, 16 levels of single donors were 0.12 eV from measured ones on average, or 39% of their mean depth. It gave no value for 4 more, which may be the harder ones. The tests of the method as it's run here weren't blind: the calculation, and our rules for which values count, were refined after results on those cases had been seen, though nothing was fitted to them. With earlier builds and no larger supercell, a blind test missed our pass mark on 20 donors, whose depths were 0.15 eV from measured ones on average (75% of the mean depth). Formation energies were checked only for 8 interstitial 3d metals in Si, and were 0.43 eV (16%) from measured ones on average, and mostly too low.", "formation_energies": "They are VASP's, all lowered by 0.01 eV, which is our DFT code's difference from it on single points at a charge of +1, each with its own elements. That is because VASP's PAW files here are lighter."}, "values": {"host_band_gap_in_HSE06_eV": 1.09, "stable_charges": [1, 0], "transition_levels": [{"charges": "+1/0", "above_valence_band_eV": 0.83, "below_conduction_band_eV": 0.26}], "formation_energy_with_fermi_level_at_valence_band_top_eV": {"+1": 1.76, "0": 2.59, "-1": 3.92, "-2": 5.74}, "formation_energy_with_fermi_level_in_mid_gap_eV": 2.31, "growth_for_these_energies": {"favours_the_defect": "most", "chemical_potentials_from_elements_at_0_K_eV": {"Hf": -1.19, "Al": -0.26}, "in_equilibrium_with": ["solid GaSb from the Materials Project", "solid AlSb from the Materials Project", "solid Hf₂GaSb₃ from the Materials Project"]}, "unpaired_electrons": {"+1": 0, "0": 1}, "capture_of_a_carrier": {"check_of_the_relaxation_energy": {"method": "r²SCAN+rVV10 in VASP, on its own structures, corrected for each cell's size", "in_the_first_supercell_at_one_k_point_eV": 0.05, "in_96_atoms_with_four_k_points_eV": 0.03}, "charge_before": 0, "captures": "hole", "zero_phonon_line_eV": 0.83, "relaxation_energy_eV": 0.05, "mean_phonon_energy_meV": null, "huang_rhys_factor": null, "classical_barrier_to_nonradiative_capture_eV": null, "emission_peak_if_radiative_eV": 0.78, "emission_width_at_300_K_eV": 0.12}}, "bader_charges": {"method": "Bader's partition of r²SCAN+rVV10's density in our DFT code, on VASP's structures and spins, in units of e. They are usually much smaller than formal charges.", "by_the_cell's_charge": {"+1": {"guest": 1.6, "atom_that_it_replaces": 1.84, "nearest_neighbours": [{"element": "Sb", "count": 4, "mean_charge": -1.02, "in_the_perfect_crystal": -1.12}]}, "0": {"guest": 1.46, "atom_that_it_replaces": 1.84, "nearest_neighbours": [{"element": "Sb", "count": 4, "mean_charge": -1.03, "in_the_perfect_crystal": -1.12}]}}}, "second_code": {"method": "Our DFT code repeated the stable states in r²SCAN+rVV10 as single points on VASP's structures and spins, with its own PAW files and its own energies of the elements. It then searched each for a lower electronic state, with the spin free and the atoms held. The structures, the band edges, any change in a larger supercell and any hydrogen-like estimate are taken from the first calculation, so those aren't checked.", "levels_above_valence_band": {"(+1/0)": {"VASP_eV": 0.83, "dft_eV": 0.84, "difference_as_percent_of_the_gap": 0.5}}, "formation_energy_from_the_elements_in_mid_gap": {"VASP_eV": 1.38, "dft_eV": 1.37, "difference_as_percent": -0.7}, "search_by_charge": {"+1": "It found no state more than 0.05 eV lower.", "0": "It found no state more than 0.05 eV lower."}}, "g0w0": {"method": "Our DFT code ran G₀W₀ from r²SCAN, without spin–orbit coupling, on the host's own cell, with a k-mesh of 5×5×3, and on the defect's closed shells, with the supercell's 48 sites and one k-point. A closed shell's quasiparticle gives the level with the atoms held, and our own code corrects that for the cell's size, taking its charge as a point. VASP's energy of the relaxation that follows is added where an electron leaves, and subtracted where one arrives. A level that takes several electrons at once is the mean of its steps. These levels weren't converged in the cell's size or checked against measurements, and a d or f level can depend strongly on the functional from which G₀W₀ starts.", "host's_gap_eV": 1.2, "levels": {"(+1/0)": {"r²SCAN+rVV10's_level_as_percent_of_HSE06's_gap": 76, "G₀W₀'s_level_above_its_valence_band_eV": 0.97, "as_percent_of_its_gap": 80, "steps": [{"from_charge": 1, "to_charge": 0, "G₀W₀'s_level_with_the_atoms_held_eV": 1.03, "r²SCAN+rVV10's_relaxation_energy_eV": 0.05, "change_in_a_larger_supercell_eV": -0.01}]}}}}, "HSE06": {"method": {"name": "HSE06 supercell at one k-point, with the atoms relaxed from where r²SCAN+rVV10 left them after a search in PBEsol, and corrected for its size, with r²SCAN+rVV10's changes of energy in a larger supercell of 96 atoms at four k-points", "program": "Our DFT code, after the semilocal runs in VASP 6.6.1, with our own scripts for the search, the relaxations and the size correction", "known_error": "As it's run here, against 33 measured levels of 4d and 5d metals on a site (21 in Si or Ge), this method was 0.12 eV off on average, or 10% of the gap (32% at worst), and mostly too high, where guessing mid-gap is 26% off. Any that it didn't find in the gap (6) count as at its edge. That passed our mark. As it's run here, 19 levels of single donors were 0.10 eV from measured ones on average, or 32% of their mean depth. It gave no value for 1 more, which may be the harder ones. The tests of the method as it's run here weren't blind: the calculation, and our rules for which values count, were refined after results on those cases had been seen, though nothing was fitted to them. With an earlier build of VASP, no larger supercell and the atoms held, a blind test missed our pass mark on 20 donors, whose depths were 0.13 eV from measured ones on average (59% of the mean depth)."}, "values": {"host_band_gap_eV": 1.09, "stable_charges": [1, 0], "transition_levels": [{"charges": "+1/0", "above_valence_band_eV": 0.79, "below_conduction_band_eV": 0.3}], "capture_of_a_carrier": {"check_of_the_relaxation_energy": {"method": "r²SCAN+rVV10 in VASP, on its own structures, corrected for each cell's size", "in_the_first_supercell_at_one_k_point_eV": 0.05, "in_96_atoms_with_four_k_points_eV": 0.03}, "charge_before": 0, "captures": "hole", "zero_phonon_line_eV": 0.79, "relaxation_energy_eV": 0.06, "mean_phonon_energy_meV": null, "huang_rhys_factor": null, "classical_barrier_to_nonradiative_capture_eV": null, "emission_peak_if_radiative_eV": 0.73, "emission_width_at_300_K_eV": 0.13}}}, "DD-RSH-CAM": {"method": {"name": "DD-RSH-CAM supercell at one k-point, with the atoms relaxed from where r²SCAN+rVV10 left them after a search in PBEsol, and corrected for its size, with r²SCAN+rVV10's changes of energy in a larger supercell of 96 atoms at four k-points", "program": "Our DFT code, after the semilocal runs in VASP 6.6.1, with our own scripts for the search, the relaxations and the size correction", "known_error": "As it's run here, against 31 measured levels of 4d and 5d metals on a site (21 in Si or Ge), this method was 0.17 eV off on average, or 13% of the gap (32% at worst), and mostly too high, where guessing mid-gap is 25% off. Any that it didn't find in the gap (6) count as at its edge. That passed our mark. It gave no value for 2 more. As it's run here, 20 levels of single donors were 0.15 eV from measured ones on average, or 50% of their mean depth, and mostly too deep. The tests of the method as it's run here weren't blind: the calculation, and our rules for which values count, were refined after results on those cases had been seen, though nothing was fitted to them. With an earlier build of VASP, no larger supercell and the atoms held, a blind test missed our pass mark on 17 donors, whose depths were 0.19 eV from measured ones on average (79% of the mean depth)."}, "values": {"host_band_gap_eV": 1.16, "stable_charges": [1, 0], "transition_levels": [{"charges": "+1/0", "above_valence_band_eV": 0.8, "below_conduction_band_eV": 0.36}], "capture_of_a_carrier": {"check_of_the_relaxation_energy": {"method": "r²SCAN+rVV10 in VASP, on its own structures, corrected for each cell's size", "in_the_first_supercell_at_one_k_point_eV": 0.05, "in_96_atoms_with_four_k_points_eV": 0.03}, "charge_before": 0, "captures": "hole", "zero_phonon_line_eV": 0.8, "relaxation_energy_eV": 0.06, "mean_phonon_energy_meV": null, "huang_rhys_factor": null, "classical_barrier_to_nonradiative_capture_eV": null, "emission_peak_if_radiative_eV": 0.74, "emission_width_at_300_K_eV": 0.13}}}}, "agreement": "The functionals r²SCAN+rVV10, HSE06 and DD-RSH-CAM agree that this defect can turn positive (a donor level), and that it is stable at a charge of +1 and 0. A level counts here however deep it is, and needn't dope the crystal. The one level that can be compared is (+1/0): r²SCAN+rVV10, HSE06 and DD-RSH-CAM put it 76%, 72% and 69% of the way up their gaps, and differ by 7% of the gap. These results aren't independent: the hybrids start from r²SCAN+rVV10's structures and spins, or from each other's, and try no other charge, and r²SCAN+rVV10 takes HSE06's band edges.", "formation_energy_from_the_elements_in_mid_gap": {"about": "The guest comes from its element at 0 K, and any atom that it replaces returns to its own, so no compound limits their chemical potentials. The Fermi level is in the middle of HSE06's gap, and each method has its own lowest charge there. The elements have r²SCAN's structures and magnetic orders in each method, but for weak moments and moves worth under 0.05 eV, and any change that r²SCAN found in a larger supercell is added in each. Unless it's noted otherwise, the r²SCAN and rev-vdW-DF2 values are VASP's, shifted by our DFT code's difference from it on single points in r²SCAN. The HSE06 value comes from the same code and supercells as its levels, with no dispersion forces. The rev-vdW-DF2 value comes from single points in VASP on r²SCAN's structures and spins, at each charge within 0.5 eV of the lowest in r²SCAN. HSE06's and rev-vdW-DF2's formation energies haven't been checked against measurements. HSE06's value rests on elemental Hf, and a hybrid is poorly suited to a metal with partly filled d bands.", "r²SCAN+rVV10": {"program": "VASP, shifted towards our DFT code", "charge": 1, "energy_eV": 1.37}, "HSE06": {"program": "our DFT code", "charge": 1, "energy_eV": 1.52, "by_charge_with_fermi_level_at_valence_band_top_eV": {"+1": 0.97, "0": 1.76}}, "rev-vdW-DF2": {"program": "VASP, shifted towards our DFT code", "charge": 1, "energy_eV": 1.57}, "agreement": {"on_the_sign": "they agree", "spread_eV": 0.2, "spread_as_percent_of_the_mean_size": 13}}, "explaining_quantities": {"about": "These are for the first supercell, and the charges that came out stable, except those whose energy is only an estimate. Each functional relaxes from the last one's structure, and stops once it's predicted to gain under 8 meV more (16 in r²SCAN, after its first step), so distances may be a few hundredths of an Å off its own minimum, or still the last one's. One k-point can split bonds that should be equal, by as much as 6% for a soft centre in a narrow gap, and so a splitting of that size doesn't show a real distortion. A guest's move off its site may be false too. Orbitals are Kohn–Sham ones at the supercell's one k-point, which misses the band edges, and count from that functional's own valence-band top with no correction for the cell's charge, so they aren't transition levels. The nearest atoms needn't all be bonded.", "host_band_edges_on_r²SCAN+rVV10's_structure_with_the_mean_potentials_aligned": {"r²SCAN+rVV10": {"valence_band_top_eV": 0.0, "conduction_band_bottom_eV": 0.73}, "HSE06": {"valence_band_top_eV": -0.23, "conduction_band_bottom_eV": 0.86}}, "host_static_permittivity_in_r²SCAN_principal_values": [13.6, 13.6, 13.6], "r²SCAN+rVV10": {"moments_and_shares": "within VASP's atomic spheres", "nearest_atoms_of_the_replaced_atom_Å": {"Sb": [2.66, 2.66, 2.66, 2.66]}, "by_charge": {"+1": {"no_atom_moved_in_this_functional": true, "nearest_atoms_Å": {"Sb": [2.76, 2.76, 2.77, 2.77]}, "guest_off_its_site_Å": 0.04, "largest_move_of_a_host_atom_Å": 0.14, "the_cell's_moment_μB": 0, "highest_filled_orbital": {"eV": -0.31, "percent_on_the_guest": 6}, "lowest_empty_orbital": {"eV": 0.8, "percent_on_the_guest": 60}}, "0": {"no_atom_moved_in_this_functional": true, "nearest_atoms_Å": {"Sb": [2.76, 2.76, 2.76, 2.76]}, "guest_off_its_site_Å": 0.04, "largest_move_of_a_host_atom_Å": 0.14, "the_cell's_moment_μB": 1, "moment_on_the_guest_μB": 0.44, "highest_filled_orbital": {"eV": 0.65, "percent_on_the_guest": 62}, "lowest_empty_orbital": {"eV": 1.05, "percent_on_the_guest": 58}}}}, "HSE06": {"moments_and_shares": "Hirshfeld's and Voronoi's, in our DFT code", "nearest_atoms_of_the_replaced_atom_Å": {"Sb": [2.65, 2.65, 2.66, 2.66]}, "by_charge": {"+1": {"nearest_atoms_Å": {"Sb": [2.8, 2.8, 2.8, 2.81]}, "guest_off_its_site_Å": 0.03, "largest_move_of_a_host_atom_Å": 0.18, "the_cell's_moment_μB": 0, "highest_filled_orbital": {"eV": -0.34, "percent_on_the_guest": 4}, "lowest_empty_orbital": {"eV": 1.21, "percent_on_the_guest": 42}}, "0": {"nearest_atoms_Å": {"Sb": [2.79, 2.79, 2.79, 2.79]}, "guest_off_its_site_Å": 0.04, "largest_move_of_a_host_atom_Å": 0.16, "the_cell's_moment_μB": 1, "moment_on_the_guest_μB": 0.6, "highest_filled_orbital": {"eV": 0.63, "percent_on_the_guest": 49}, "lowest_empty_orbital": {"eV": 1.49, "percent_on_the_guest": 34}}}}, "DD-RSH-CAM": {"moments_and_shares": "Hirshfeld's and Voronoi's, in our DFT code", "nearest_atoms_of_the_replaced_atom_Å": {"Sb": [2.65, 2.65, 2.65, 2.65]}, "by_charge": {"+1": {"nearest_atoms_Å": {"Sb": [2.78, 2.78, 2.79, 2.79]}, "guest_off_its_site_Å": 0.04, "largest_move_of_a_host_atom_Å": 0.17, "the_cell's_moment_μB": 0, "highest_filled_orbital": {"eV": -0.33, "percent_on_the_guest": 4}, "lowest_empty_orbital": {"eV": 1.2, "percent_on_the_guest": 40}}, "0": {"nearest_atoms_Å": {"Sb": [2.79, 2.78, 2.79, 2.79]}, "guest_off_its_site_Å": 0.04, "largest_move_of_a_host_atom_Å": 0.17, "the_cell's_moment_μB": 1, "moment_on_the_guest_μB": 0.58, "highest_filled_orbital": {"eV": 0.64, "percent_on_the_guest": 48}, "lowest_empty_orbital": {"eV": 1.47, "percent_on_the_guest": 36}}}}}, "structure": {"host": {"relaxed_in": "r²SCAN+rVV10", "relaxed_by": "our DFT code", "cell": {"a": 4.338, "c": 6.129}, "sites": [["Ga", "1a", 0, 0, 0], ["Al", "1c", 0.5, 0.5, 0.5], ["Sb", "2g", 0, 0.5, 0.2487]], "starting_structure": "an ordered model of a disordered alloy, made by putting other elements into a structure from the Materials Project or the Crystallography Open Database and relaxing it with the learned potential PET-OMat"}, "defect_in_r²SCAN+rVV10": {"supercell_vectors_Å": [[-4.338, -8.677, -6.129], [4.338, -8.677, 6.129], [-8.677, 4.338, 6.129]], "the_16_nearest_atoms_from_the_guest_by_charge_Å": {"+1": [["Sb", 0.0, -2.27, 1.58], ["Sb", 2.22, -0.01, -1.64], ["Sb", 0.01, 2.26, 1.59], ["Sb", -2.23, -0.02, -1.64], ["Al", 0.01, 4.35, -0.07], ["Al", 4.35, -0.01, -0.01], ["Ga", -2.21, 2.17, 3.07], ["Ga", 2.22, -2.19, 3.06], ["Al", 0.02, -4.37, -0.06], ["Al", -4.37, -0.02, -0.03], ["Ga", 2.23, 2.18, 3.07], ["Ga", -2.22, -2.2, 3.08], ["Ga", -2.17, 2.2, -3.14], ["Ga", 2.18, -2.23, -3.14], ["Ga", 2.19, 2.2, -3.15], ["Ga", -2.18, -2.22, -3.15]], "0": [["Sb", 0.02, -2.26, 1.58], ["Sb", 0.04, 2.25, 1.59], ["Sb", 2.22, -0.02, -1.64], ["Sb", -2.22, -0.03, -1.65], ["Al", 0.03, 4.32, -0.06], ["Al", 4.33, -0.01, -0.01], ["Al", -4.34, -0.03, -0.04], ["Ga", -2.17, 2.18, 3.07], ["Al", 0.03, -4.35, -0.05], ["Ga", -2.17, -2.21, 3.09], ["Ga", 2.21, -2.2, 3.07], ["Ga", -2.16, 2.18, -3.14], ["Ga", 2.23, 2.2, 3.08], ["Ga", -2.16, -2.21, -3.15], ["Ga", 2.21, 2.17, -3.16], ["Ga", 2.2, -2.2, -3.15]]}}}, "notes": {"on all the methods": ["Charges from +1 to −3 were calculated, in a supercell of 48 atoms whose images lie 11.5 Å apart. There, at one mean-value k-point, away from Γ, VASP relaxed 30 defect structures with PBEsol, and then, with r²SCAN+rVV10, the best at each charge that the defect held. A relaxation stops, often at its first step in the second functional, once it is predicted to gain under 4 meV more in the first or 8 meV in the second (16 after its first step), and that gain is counted. One that runs out of steps may have up to 50 meV left. The size correction (after Kumagai and Oba) uses a static permittivity of 13.6. Of the structures in PBEsol, 12 began from random distortions, at charges of +1, 0 and −1. Where PBEsol left other forms near the best there, the lowest few were relaxed in r²SCAN+rVV10 too. That stage found no clearly lower state that is counted.", "Only the nearest neighbours are listed, so longer bonds may be left out.", "Every value leaves out spin–orbit coupling, which in r²SCAN+rVV10 narrows the host's gap by 0.21 eV (28%). It is strong in the 5d shell of Hf, so any level or spin that involves that shell is less sure.", "The host was relaxed with its symmetry kept. On a coarser k-mesh that both codes took, VASP's gap with the supercell's PAW files differs from our DFT code's in HSE06 by +0.032 eV (+2.9%), and in DD-RSH-CAM by +0.132 eV (+11.2%). The conduction-band bottom is set by our DFT code's gap, so depths below it from VASP's cells would change by as much against VASP's own.", "DD-RSH-CAM's share of exact exchange comes from the electronic permittivity in r²SCAN, and wasn't made self-consistent. Fitted to the screening in the random-phase approximation on r²SCAN's bands, its inverse range is 1.15 Å⁻¹.", "The search can still miss a lower structure. In 91 settled defects of a random sample, twelve further random starting structures at each charge that they held lowered the least energy at some Fermi level by over 0.1 eV in 11, in r²SCAN's first supercell. The median of those falls was 0.4 eV (17% of the gap), and the largest 1.9 eV. Counting unstable charges too, 27 of 424 states fell by over 0.1 eV. This record's values include no such further random structures.", "To scale any error here, 0.1 eV is 9.1% of this crystal's gap in HSE06. The tests and other runs of ours that the methods' notes cite mostly used earlier builds of the programs."], "on r²SCAN+rVV10": ["Aligned by the mean electrostatic potential, HSE06's valence-band top lies 0.23 eV below r²SCAN+rVV10's, and its conduction-band bottom 0.13 eV above r²SCAN+rVV10's, whose gap is 0.73 eV with the supercell's settings. Unless it is said below, a deep level stays put while those edges move, so its depth changes by that edge's shift.", "With r²SCAN+rVV10, VASP also relaxed the states that are stable or nearly so in a larger supercell, of 96 atoms whose images lie 15.0 Å apart, and corrected them likewise. That changed their energies by +0.08 eV at +1, +0.07 eV at 0 and +0.04 eV at 0 with the electron trapped. In that cell they and the perfect crystal were last relaxed with four k-points in place of one, which by itself changed their energies by up to 0.08 eV, except that a state with a trapped or a widely spread carrier kept one, and takes that change from a state without it. One more state was run in that cell, but at a charge of −1, a carrier that was held in the first cell didn't stay localised there by our test, which can be too strict, so its energy is less sure. The results include those changes, while the structures and the relaxation that follows a capture are the first cell's. Any other charge takes the change of the nearest one that was repeated without a trapped carrier. Counting from the valence-band top, the first cell alone gave (+1/0) at 0.84 eV.", "No negative state was found to be stable in the gap (though the crossing (0/−1) lies only 0.23 eV inside the conduction band).", "At a charge of +1, it has 4 Sb at 2.77 Å, where Al had 4 Sb at 2.66 Å. At a charge of 0, with one unpaired electron and 69% of the atoms' spin on one Hf, it has 4 Sb at 2.76 Å, where Al had 4 Sb at 2.66 Å.", "These energies put the crystal 4 meV per atom above its competing phases of other formulas, which is within the functional's error, so it is taken as level with them, which narrows the chemical potentials' range or fixes them.", "At a charge of 0 the defect can capture a hole from the valence-band top, which frees 0.83 eV. The atoms then move, by 1.2 amu^½ Å in mass-weighted distance, and give 0.05 eV to phonons, so the emission peaks at 0.78 eV. They relax too little within the cell for the phonons' energy to be told from noise, but by a classical estimate the band is 0.12 eV wide at half its height at 300 K. As it came, that energy is 21 meV, for a Huang–Rhys factor of 2.5, which is only for information. The two states' parabolas cross 2.8 eV up, which is the classical barrier to capture without light. Any error in HSE06's gap passes into these energies. This isn't the light of a transition within Hf's own d or f shells, which wasn't calculated. With so little relaxation the barrier can't be told from noise either. In our tests of an earlier version of this method in GaN, emission peaks were 0.15 to 0.9 eV too low, or 4 to 26% of its gap.", "Where Hf has a partly filled d or f shell, its levels are less sure, since r²SCAN misplaces such a shell.", "With the Fermi level at the valence-band top, the formation energy is 7.76 eV at a charge of −3. By these runs that charge is never stable, and in a larger cell the defect may not keep it.", "The chemical potentials rest on energies at 0 K in r²SCAN+rVV10, by our DFT code, of the elements, the host and any competing phases, each relaxed within its symmetry and searched for lower magnetic states in small cells. Those phases were picked from lists of known and predicted crystals by earlier calculations and learned potentials' estimates, so one may have been missed. Unmeasured cells that seem to be only the host with a little of the guest weren't counted.", "The formation energy depends only on the difference between the two chemical potentials, and other pairs may give the same."], "on HSE06": ["Our DFT code then relaxed the perfect cell and six of the defect's structures in HSE06, on the same lattice but without dispersion forces. The perfect cell's atoms moved by up to 0.01 Å, which gained 0.00 eV, and the defect's structures were given the same moves beforehand. The valence-band top and the gap of 1.09 eV are HSE06's by our DFT code for the crystal's own cell, whose atoms were relaxed likewise, but on a k-mesh and with its symmetry kept. That hardly changed the gap.", "At each structure's end our DFT code searched for a lower electronic state, with the net spin free. The atoms were held in that search, so it can miss a state that is lower only once they have moved. For the states that count it found none more than 0.03 eV lower.", "With r²SCAN+rVV10, VASP also relaxed the states that are stable or nearly so in a larger supercell, of 96 atoms whose images lie 15.0 Å apart, and corrected them likewise. That changed their energies by +0.08 eV at +1 and +0.07 eV at 0. In that cell they and the perfect crystal were last relaxed with four k-points in place of one, which by itself changed their energies by up to 0.08 eV, except that a state with a trapped or a widely spread carrier kept one, and takes that change from a state without it. One more state was run in that cell, but at a charge of −1, a carrier that was held in the first cell didn't stay localised there by our test, which can be too strict, so its energy is less sure. HSE06 wasn't run in that cell, and its energies at those charges are given the same changes. Any other charge takes the change of the nearest one that was repeated without a trapped carrier. Where its own electron is spread and not trapped, that state takes the change of the one without it.", "As the Fermi level rises through the gap, the defect's charge goes from +1 to 0. (+1/0) lies 0.79 eV above the valence-band top and 0.30 eV below the conduction-band bottom. No negative state was found to be stable in the gap (though the crossing (0/−1) lies only 0.27 eV inside the conduction band).", "Counting from the valence-band top, the study from r²SCAN+rVV10's energies, in the same gap, has (+1/0) at 0.83 eV.", "At a charge of +1, it has 4 Sb at 2.80 Å, where Al had 4 Sb at 2.66 Å. At a charge of 0, with one unpaired electron and 61% of the atoms' spin on one Hf, it has 4 Sb at 2.79 Å, where Al had 4 Sb at 2.66 Å.", "The defect's own relaxation in HSE06 gained 0.01 eV at +1, 0.02 eV at 0, 0.00 eV at −1, 0.02 eV at −2 and 0.01 eV at −3.", "At a charge of 0 the defect can capture a hole from the valence-band top, which frees 0.79 eV. The atoms then move, by 1.4 amu^½ Å in mass-weighted distance, and give 0.06 eV to phonons, so the emission peaks at 0.73 eV. Of that relaxation, 0.02 eV is the correction for the cell's size, mostly for the ions' polarisation beyond it. The motion and its forces are only those within the cell. They relax too little within the cell for the phonons' energy to be told from noise, but by a classical estimate the band is 0.13 eV wide at half its height at 300 K. As it came, that energy is 25 meV, for a Huang–Rhys factor of 2.5, which is only for information. The two states' parabolas cross 2.1 eV up, which is the classical barrier to capture without light. Any error in HSE06's gap passes into these energies. This isn't the light of a transition within Hf's own d or f shells, which wasn't calculated. With so little relaxation the barrier can't be told from noise either. This hybrid's light, as it's calculated here, wasn't checked against measurement.", "Where Hf has a partly filled d or f shell, its levels are less sure, since its starting structures and spins come from semilocal functionals, and a hybrid too can misplace such a shell."], "on DD-RSH-CAM": ["Our DFT code then relaxed the perfect cell and six of the defect's structures in DD-RSH-CAM, on the same lattice but without dispersion forces. The perfect cell's atoms moved by up to 0.02 Å, which gained 0.02 eV, and the defect's structures were given the same moves beforehand. The valence-band top and the gap of 1.16 eV are DD-RSH-CAM's by our DFT code for the crystal's own cell, whose atoms were relaxed likewise, but on a k-mesh and with its symmetry kept. That narrowed the gap by 0.01 eV. DD-RSH-CAM's share of exact exchange falls from 100% at short range to 8% at long range, which is the inverse of the crystal's electronic permittivity, and is half way between at 0.4 Å.", "At each structure's end our DFT code searched for a lower electronic state, with the net spin free. The atoms were held in that search, so it can miss a state that is lower only once they have moved. For the states that count it found none more than 0.03 eV lower.", "With r²SCAN+rVV10, VASP also relaxed the states that are stable or nearly so in a larger supercell, of 96 atoms whose images lie 15.0 Å apart, and corrected them likewise. That changed their energies by +0.08 eV at +1 and +0.07 eV at 0. In that cell they and the perfect crystal were last relaxed with four k-points in place of one, which by itself changed their energies by up to 0.08 eV, except that a state with a trapped or a widely spread carrier kept one, and takes that change from a state without it. One more state was run in that cell, but at a charge of −1, a carrier that was held in the first cell didn't stay localised there by our test, which can be too strict, so its energy is less sure. DD-RSH-CAM wasn't run in that cell, and its energies at those charges are given the same changes. Any other charge takes the change of the nearest one that was repeated without a trapped carrier. Where its own electron is spread and not trapped, that state takes the change of the one without it.", "As the Fermi level rises through the gap, the defect's charge goes from +1 to 0. (+1/0) lies 0.80 eV above the valence-band top and 0.36 eV below the conduction-band bottom. No negative state was found to be stable in the gap (though the crossing (0/−1) lies only 0.17 eV inside the conduction band).", "Counting from the valence-band top, the study from r²SCAN+rVV10's energies, in HSE06's gap of 1.1 eV, has (+1/0) at 0.83 eV. That puts (+1/0) 0.26 eV below HSE06's conduction-band bottom.", "At a charge of +1, it has 4 Sb at 2.79 Å, where Al had 4 Sb at 2.65 Å. At a charge of 0, with one unpaired electron and 59% of the atoms' spin on one Hf, it has 4 Sb at 2.79 Å, where Al had 4 Sb at 2.65 Å.", "The defect's own relaxation in DD-RSH-CAM gained 0.02 eV at +1, 0.03 eV at 0, 0.01 eV at −1, 0.02 eV at −2 and 0.02 eV at −3.", "At a charge of 0 the defect can capture a hole from the valence-band top, which frees 0.80 eV. The atoms then move, by 1.3 amu^½ Å in mass-weighted distance, and give 0.06 eV to phonons, so the emission peaks at 0.74 eV. Of that relaxation, 0.02 eV is the correction for the cell's size, mostly for the ions' polarisation beyond it. The motion and its forces are only those within the cell. They relax too little within the cell for the phonons' energy to be told from noise, but by a classical estimate the band is 0.13 eV wide at half its height at 300 K. As it came, that energy is 25 meV, for a Huang–Rhys factor of 2.4, which is only for information. The two states' parabolas cross 2.3 eV up, which is the classical barrier to capture without light. Any error in DD-RSH-CAM's gap passes into these energies. This isn't the light of a transition within Hf's own d or f shells, which wasn't calculated. With so little relaxation the barrier can't be told from noise either. This hybrid's light, as it's calculated here, wasn't checked against measurement.", "Where Hf has a partly filled d or f shell, its levels are less sure, since its starting structures and spins come from semilocal functionals, and a hybrid too can misplace such a shell."]}, "run_times": ["HSE06 single point, with a search for lower states, in our DFT code, 2 runs (48 atoms): 82 to 128 s each on 8 vCPUs (AMD EPYC, Intel Xeon).", "HSE06 relaxation, with a search for lower states, in our DFT code, 7 runs (48 atoms): 73 to 934 s each on 8 vCPUs (AMD EPYC, Intel Xeon).", "HSE06 band edges of the host in our DFT code (4 atoms): 7 s on 16 vCPUs (AMD EPYC).", "HSE06 relaxation of the host's own cell in our DFT code (4 atoms): 20 s on 8 vCPUs (Intel Xeon).", "HSE06 band edges of the host in our DFT code (4 atoms): 28 s on 8 vCPUs (Intel Xeon).", "DD-RSH-CAM single point, with a search for lower states, in our DFT code, 2 runs (48 atoms): 93 to 149 s each on 8 vCPUs (AMD EPYC).", "DD-RSH-CAM relaxation, with a search for lower states, in our DFT code, 7 runs (48 atoms): 109 to 1,393 s each on 8 vCPUs (AMD EPYC, Intel Xeon).", "DD-RSH-CAM band edges of the host in our DFT code (4 atoms): 7 s on 16 vCPUs (AMD EPYC).", "DD-RSH-CAM relaxation of the host's own cell in our DFT code (4 atoms): 11 s on 8 vCPUs (AMD EPYC).", "DD-RSH-CAM band edges of the host in our DFT code (4 atoms): 43 s on 8 vCPUs (Intel Xeon).", "HSE06 single point of a reference in our DFT code, 2 runs (1 to 2 atoms): 11 to 21 s each on 8 vCPUs (AMD EPYC).", "r²SCAN+rVV10 single point, with a search for lower states, in our DFT code, 3 runs (48 atoms): 51 to 81 s each on 8 vCPUs (AMD EPYC, Intel Xeon).", "r²SCAN+rVV10 single point of a reference in our DFT code, 2 runs (1 to 2 atoms): 4 to 5 s each on 8 vCPUs (AMD EPYC).", "G₀W₀ of the host in our DFT code (4 atoms): 18 s on 16 vCPUs (Intel Xeon).", "G₀W₀ of a doped supercell in our DFT code (48 atoms): 125 s on 16 vCPUs (Intel Xeon)."]}